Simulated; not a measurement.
{"formula": "Sc3Zn2In", "space_group": "P4/mmm", "property": "magnetic ground state among collinear orders", "method": {"name": "r²SCAN", "program": "dft", "known_error": "On metals with no moment on V to Ni or in an f shell in our tests, it told rightly whether a magnet has a net moment or is an antiferromagnet in 4 of 7, gave moments to 7 of 18 that have no magnetic order, and made weak magnets' moments several times too large. Its competing phases and elements may have used any of our builds. Put on one zero, their energies agreed within 0.13 meV per atom in nine of ten, but about one magnetic run in fifty ended in another state."}, "notes": ["The moments are spins alone, and a site's is that within a sphere whose radius is about 0.4 of its atom's shortest bond.", "A label such as Sc2 counts that element's sites, in the structure's order."], "caution": "Some of these results are doubtful; see the notes after them.", "structure": {"cell": {"a": 3.326, "c": 10.693}, "sites": [["Sc", "1a", 0, 0, 0], ["Sc", "2g", 0, 0, 0.311], ["Zn", "2h", 0.5, 0.5, 0.1506], ["In", "1d", 0.5, 0.5, 0.5]], "relaxed_in": "r²SCAN", "starting_structure": "a calculated one from the Alexandria database"}, "values": {"magnetic_order": "antiferromagnetic", "kind_of_order_is_decided_in_this_method": false, "net_moment_μB_per_formula_unit": 0.0, "site_moments_μB": {"Sc2": [0.16, -0.16]}, "list_of_orders": [{"order": "the ground state's order (spins opposed in all of the Sc2–Sc2 pairs at 4.03 Å, all at 6.63 Å and none at 6.66 Å)", "energy_meV_per_magnetic_atom": -2.7}, {"order": "spins opposed in none of the Sc2–Sc2 pairs at 4.03 Å, all at 6.63 Å and none at 6.66 Å", "energy_meV_per_magnetic_atom": -0.9}, {"order": "parallel spins (0.1 μB on Sc)", "energy_meV_per_magnetic_atom": 0}, {"order": "no moments", "energy_meV_per_magnetic_atom": 4.2}]}, "ground_state": {"method": "r²SCAN", "program": "dft", "energy_above_hull_meV_per_atom": 0}, "notes_on_the_results": {"notes": ["By their coarse meshes of k-points, the list's energies can be several meV off.", "The magnetic order is undecided, since the lowest states are too close to rank with confidence. One of them has a net moment of 0.4 μB per formula unit, and the values are for another. Spins are parallel out to 3.33 Å, and opposed in all of the Sc2–Sc2 pairs at 4.04 Å and in none at 4.70 Å. The spins form alternating (001) layers, 4.0 to 6.7 Å apart. Only some starts reach its moments, and DFT often gives such a metal moments that the real one lacks, so this one's may not be real.", "This is the lowest state found from 13 collinear starts. The list's distances and energies, per magnetic atom, are from rougher runs with fewer k-points, on the structure relaxed from parallel spins. With the two compared states relaxed and with the full k-points, this state lies 3.1 meV per magnetic atom below parallel spins. The atoms that count as magnetic here are 2/3 of the Sc."]}}